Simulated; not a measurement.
{"material": "amorphous Ba₂Lu₂O₅ on GaN", "family": "amorphous insulators on GaN and silicon carbide", "design": {"channel": "GaN", "host": "Lu", "guest": "Ba", "share": 0.5, "nitrogen": 0}, "what": "one cell of amorphous Ba₂Lu₂O₅", "formula": "Ba20Lu20O50", "method": "Quenched from the melt with the learned potential PET-MAD, which also gave the vibrations, and relaxed with its cell in r²SCAN (our DFT code). The gap with vibrations is from one snapshot, so its difference from the gap at rest is noisy. A gap is at Γ. It passes over one filled level for every 20 anions, and up to as many empty ones that are spread over fewer than ten atoms. The optical permittivity is from r²SCAN in VASP.", "check_against_measurements": {"summary": "Barriers for holes were compared with 18 photoemission values from three groups, mostly of simple oxides on GaN. A change of insulator within one group's values was 0.63 eV off, against 1.03 eV for predicting no change, but among the metal oxides alone it was hardly better than predicting no change. Barriers for electrons failed the same check (1.6 eV off, no better than no change), and oxynitrides, the interface's own dipole and the other properties are unchecked.", "properties": {"barrier for holes": {"bar": "missed, with an error in a change of 0.63 eV, where 0.5 was allowed and predicting no change gives 1.03", "least_change_taken_as_resolved": "0.65 eV"}}, "failed": {"barrier for electrons": "an error in a change of 1.63 eV, against a bar of 0.50 and 1.60 for predicting no change"}}, "known_limit": "Against 12 measured cases on GaN and SiC, ten of this method's conduction edges were within about 0.8 eV, as often high as low. MgO's was about 3 eV too low, and that of an oxide of Al and Ti 1.5 eV too high. So a change in the barrier for electrons between insulators was no better than predicting none.", "caveats": ["By our own rule, a cell is partly crystallised if its cations' strongest Bragg peak is over half a perfect crystal's. Glassy ones have 0.15 to 0.4 of it, and some lie between.", "The hybrid's gaps of these glasses can miss those of real films by about 2 eV either way. Silica's is 9.9 eV against a measured 8.9 (Afanas'ev and Stesmans, 2000), and MgO's barriers on GaN are 2.3 eV for holes and 0.1 for electrons, against a measured 1.2 and 2.8 (Supardan and colleagues, 2019)."], "quench_ps": 13.8, "partly_crystallised": false, "density_g_cm3": 6.999, "optical_permittivity_zz": 3.628, "gap_ev": {"r2scan": 3.096, "hse06": 4.113, "dielectric_dependent_pbe0": 5.065, "dielectric_dependent_pbe0_with_vibrations": 4.83}, "cations": {"Ba": {"anions_around": 5.45, "median_bond_angstrom": 2.694}, "Lu": {"anions_around": 5.6, "median_bond_angstrom": 2.202}}, "largest_force_left_ev_angstrom": 0.015, "structure_from_learned_potential": {"lattice_angstrom": [[12.005, 0.0, 0.0], [0.0, 12.005, 0.0], [0.0, 0.0, 12.005]], "sites_fractional": [["Lu", 0.2918, 0.2468, 0.5495], ["Ba", 0.5418, 0.1696, 0.7352], ["Lu", 0.0522, 0.2783, 0.6461], ["O", 0.3369, 0.608, 0.4242], ["Lu", 0.2846, 0.3814, 0.8332], ["Lu", 0.0053, 0.0449, 0.7543], ["O", 0.98, 0.9579, 0.5974], ["O", 0.1793, 0.4408, 0.9958], ["Ba", 0.8141, 0.6213, 0.66], ["Lu", 0.2517, 0.0746, 0.8646], ["Ba", 0.4134, 0.5196, 0.5795], ["Ba", 0.9029, 0.4268, 0.1606], ["O", 0.424, 0.0446, 0.8448], ["O", 0.7675, 0.8452, 0.3429], ["Lu", 0.0735, 0.6954, 0.1357], ["Ba", 0.8034, 0.3487, 0.8094], ["O", 0.4158, 0.7711, 0.7483], ["Ba", 0.3446, 0.9385, 0.6492], ["O", 0.1662, 0.1059, 0.6961], ["O", 0.9571, 0.5965, 0.0576], ["O", 0.2632, 0.2283, 0.942], ["O", 0.4037, 0.3326, 0.4518], ["Ba", 0.1589, 0.7222, 0.4032], ["Lu", 0.0844, 0.272, 0.9696], ["O", 0.9623, 0.7187, 0.2804], ["Lu", 0.0424, 0.5302, 0.919], ["Ba", 0.7926, 0.7168, 0.9902], ["O", 0.0076, 0.6308, 0.7779], ["O", 0.7006, 0.6346, 0.1824], ["Lu", 0.9344, 0.9011, 0.2671], ["O", 0.9472, 0.4265, 0.6267], ["Ba", 0.7971, 0.161, 0.0778], ["Ba", 0.9729, 0.1963, 0.3295], ["O", 0.3152, 0.0699, 0.4764], ["Ba", 0.4639, 0.8933, 0.0091], ["O", 0.2603, 0.5587, 0.7612], ["O", 0.6703, 0.2025, 0.8956], ["Ba", 0.177, 0.0643, 0.1588], ["O", 0.2481, 0.9524, 0.9959], ["O", 0.3721, 0.1342, 0.2032], ["O", 0.1389, 0.7053, 0.9674], ["O", 0.9412, 0.3776, 0.957], ["Lu", 0.6627, 0.9584, 0.2506], ["Lu", 0.4278, 0.0453, 0.3368], ["O", 0.1905, 0.3967, 0.5708], ["O", 0.6417, 0.8022, 0.8584], ["O", 0.426, 0.4748, 0.1812], ["O", 0.4864, 0.8969, 0.2577], ["O", 0.9443, 0.89, 0.8289], ["Lu", 0.3159, 0.5375, 0.0607], ["O", 0.1796, 0.862, 0.7877], ["Lu", 0.2758, 0.7154, 0.8462], ["Ba", 0.4569, 0.2342, 0.0414], ["O", 0.7827, 0.5571, 0.4472], ["O", 0.0694, 0.0847, 0.9196], ["O", 0.1831, 0.8586, 0.5561], ["O", 0.6089, 0.6552, 0.6393], ["O", 0.1069, 0.1989, 0.4943], ["O", 0.7284, 0.5443, 0.8801], ["Ba", 0.7778, 0.0519, 0.5143], ["Lu", 0.0522, 0.804, 0.6712], ["O", 0.0063, 0.415, 0.3421], ["O", 0.3691, 0.2902, 0.7046], ["Lu", 0.7957, 0.6751, 0.3206], ["Ba", 0.4523, 0.6777, 0.2708], ["Ba", 0.5321, 0.5895, 0.8366], ["Ba", 0.6057, 0.3007, 0.3591], ["O", 0.1044, 0.3714, 0.7934], ["Ba", 0.6161, 0.4743, 0.0779], ["O", 0.9128, 0.1812, 0.7123], ["O", 0.7012, 0.3164, 0.1705], ["O", 0.3903, 0.6816, 0.9842], ["Lu", 0.1285, 0.0204, 0.5045], ["O", 0.6382, 0.9748, 0.6603], ["O", 0.7999, 0.271, 0.4518], ["Lu", 0.8861, 0.4215, 0.4638], ["O", 0.2206, 0.6206, 0.1969], ["O", 0.5961, 0.0847, 0.3633], ["Lu", 0.5791, 0.8121, 0.701], ["O", 0.421, 0.4312, 0.9389], ["Ba", 0.2408, 0.4308, 0.3289], ["O", 0.0697, 0.9796, 0.3439], ["Ba", 0.7384, 0.988, 0.8635], ["O", 0.0345, 0.2307, 0.1309], ["O", 0.8308, 0.0441, 0.2568], ["Lu", 0.0858, 0.8826, 0.9463], ["O", 0.6703, 0.974, 0.0747], ["O", 0.0184, 0.8707, 0.112], ["Lu", 0.1022, 0.5268, 0.6598], ["O", 0.0456, 0.6621, 0.5627]]}, "structure_after_r2scan": {"lattice_angstrom": [[10.957, -0.046, 0.23], [-0.046, 11.614, -0.296], [0.23, -0.296, 13.149]], "sites_fractional": [["Lu", 0.2787, 0.2267, 0.5789], ["Ba", 0.5552, 0.1549, 0.726], ["Lu", 0.9523, 0.251, 0.6034], ["O", 0.3939, 0.6237, 0.4083], ["Lu", 0.2903, 0.3731, 0.828], ["Lu", 0.9889, 0.0168, 0.7429], ["O", 0.983, 0.8895, 0.6153], ["O", 0.164, 0.449, 0.0006], ["Ba", 0.8313, 0.7026, 0.7265], ["Lu", 0.2538, 0.0479, 0.8339], ["Ba", 0.4243, 0.5578, 0.5888], ["Ba", 0.0055, 0.4313, 0.1773], ["O", 0.4429, 0.998, 0.8253], ["O", 0.7575, 0.859, 0.3447], ["Lu", 0.0713, 0.713, 0.1233], ["Ba", 0.8071, 0.3417, 0.8252], ["O", 0.334, 0.7602, 0.6952], ["Ba", 0.4321, 0.8646, 0.4869], ["O", 0.1573, 0.0943, 0.6731], ["O", 0.9321, 0.5995, 0.0798], ["O", 0.271, 0.2158, 0.9116], ["O", 0.4015, 0.2899, 0.4542], ["Ba", 0.1568, 0.6674, 0.3832], ["Lu", 0.0823, 0.2639, 0.9606], ["O", 0.9713, 0.7275, 0.273], ["Lu", 0.997, 0.539, 0.9277], ["Ba", 0.7777, 0.7649, 0.0243], ["O", 0.0546, 0.6392, 0.7782], ["O", 0.6808, 0.6615, 0.1843], ["Lu", 0.9428, 0.9145, 0.2681], ["O", 0.9053, 0.4362, 0.6534], ["Ba", 0.8258, 0.1684, 0.0922], ["Ba", 0.9898, 0.2111, 0.3395], ["O", 0.3051, 0.0667, 0.4848], ["Ba", 0.4436, 0.8817, 0.009], ["O", 0.2789, 0.5318, 0.7501], ["O", 0.6476, 0.2202, 0.9246], ["Ba", 0.2005, 0.0591, 0.1611], ["O", 0.2388, 0.9674, 0.9812], ["O", 0.3612, 0.1979, 0.2321], ["O", 0.1015, 0.7177, 0.9636], ["O", 0.9121, 0.3624, 0.9865], ["Lu", 0.6543, 0.9823, 0.2608], ["Lu", 0.4235, 0.1236, 0.3629], ["O", 0.1281, 0.3356, 0.5749], ["O", 0.6065, 0.8053, 0.8737], ["O", 0.4472, 0.471, 0.1486], ["O", 0.4644, 0.9352, 0.2979], ["O", 0.8918, 0.8925, 0.8553], ["Lu", 0.323, 0.5379, 0.0446], ["O", 0.1474, 0.882, 0.7932], ["Lu", 0.2371, 0.6969, 0.8341], ["Ba", 0.4511, 0.2548, 0.0367], ["O", 0.789, 0.5575, 0.4183], ["O", 0.0414, 0.0903, 0.8944], ["O", 0.2097, 0.8287, 0.5098], ["O", 0.5889, 0.6728, 0.6767], ["O", 0.9767, 0.1076, 0.5024], ["O", 0.8022, 0.5719, 0.8889], ["Ba", 0.7759, 0.9965, 0.5185], ["Lu", 0.1285, 0.7729, 0.6443], ["O", 0.0678, 0.448, 0.3632], ["O", 0.3838, 0.2862, 0.7008], ["Lu", 0.7906, 0.6811, 0.3102], ["Ba", 0.4571, 0.6928, 0.2421], ["Ba", 0.5608, 0.5833, 0.8485], ["Ba", 0.6665, 0.3435, 0.3794], ["O", 0.0784, 0.3778, 0.8178], ["Ba", 0.6993, 0.4675, 0.0834], ["O", 0.8463, 0.1399, 0.7081], ["O", 0.783, 0.342, 0.2106], ["O", 0.3722, 0.6796, 0.9497], ["Lu", 0.1258, 0.9922, 0.5023], ["O", 0.5863, 0.9515, 0.6322], ["O", 0.8562, 0.3118, 0.477], ["Lu", 0.9369, 0.483, 0.4863], ["O", 0.2333, 0.6409, 0.1747], ["O", 0.6147, 0.1185, 0.3743], ["Lu", 0.5089, 0.8353, 0.7346], ["O", 0.4267, 0.4292, 0.9277], ["Ba", 0.3137, 0.4042, 0.3134], ["O", 0.0945, 0.9817, 0.3369], ["Ba", 0.7033, 0.009, 0.893], ["O", 0.0625, 0.2192, 0.1194], ["O", 0.8406, 0.0631, 0.2551], ["Lu", 0.056, 0.902, 0.9448], ["O", 0.6586, 0.9684, 0.0939], ["O", 0.0004, 0.8883, 0.1103], ["Lu", 0.0921, 0.4851, 0.6851], ["O", 0.0652, 0.6127, 0.5638]]}, "run_times": ["r²SCAN and HSE06 on the channel's crystal in our DFT code (4 atoms): 11 s on 16 vCPUs (Intel Xeon).", "melt, quench and vibrations of the glass with PET-MAD, 6 runs (90 atoms): 1,459 to 2,701 s each on 4 vCPUs (AMD EPYC).", "r²SCAN relaxation of the glass in our DFT code, 6 runs (90 atoms): 147 to 677 s each on 16 vCPUs (AMD EPYC, Intel Xeon).", "levels of the glass in our DFT code, once with HSE06 and twice with dielectric-dependent PBE0, 6 runs (90 atoms): 462 to 1,016 s each on 16 vCPUs (AMD EPYC, Intel Xeon).", "melt and quench of the insulator on the channel with PET-MAD, 10 runs (276 atoms): 1,076 to 1,989 s each on 16 vCPUs (AMD EPYC).", "r²SCAN relaxation of the stack in our DFT code, 10 runs (366 atoms): 608 to 1,109 s each on 16 vCPUs (AMD EPYC, Intel Xeon)."]}